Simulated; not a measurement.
{"formula": "Ti3AuAl2", "space_group": "P4/mmm", "property": "Mössbauer parameters", "of": {"nucleus": "197Au"}, "method": {"name": "r²SCAN", "program": "dft", "known_error": "Those of linear gold(I) were 11 to 38% too small, and those of square-planar gold(III) up to 1.9 mm/s off, most of all where the measured one is near zero. These runs use the DFT code's usual PAW data, as the ground state did."}, "notes": ["The hyperfine field rests on the calculated magnetic order, leaves out its orbital and dipolar parts, which can be as large, and isn't given as a value. It has hardly been tested at this nucleus, and may be several times off.", "Spin–orbit coupling is left out, which can move the gradients at and beside Au. In our tests it moved some heavy elements' by next to nothing, and Bi's in Bi₂Se₃ by over half.", "The gradients are those of the magnetic state, whose order, uneven filling of the orbitals or slight distortion can give a site a gradient or an asymmetry that the structure's symmetry forbids.", "The line was fitted to shifts from −1.47 to +2.45 mm/s, so one outside that range may be further off.", "The remaining notes are on the crystal's structure and ground state.", "r²SCAN can give a metal moments that are too large, or that the real one lacks, and can choose the wrong order."], "structure": {"cell": {"a": 2.847, "c": 12.128}, "sites": [["Ti", "1a", 0, 0, 0], ["Ti", "2g", 0, 0, 0.3317], ["Au", "1d", 0.5, 0.5, 0.5], ["Al", "2h", 0.5, 0.5, 0.1657]], "relaxed_in": "r²SCAN", "starting_structure": "a calculated one from the Alexandria database"}, "values": {"sites": {"Au": {"isomer_shift_mm_per_s": null, "quadrupole_splitting_mm_per_s": -2.19, "Vzz_1e21_V_per_m2": -20.6, "asymmetry": 0, "Vzz_axis": "along c", "contact_hyperfine_field_T": null}}}, "ground_state": {"method": "r²SCAN", "program": "dft", "energy_above_hull_meV_per_atom": 55, "magnetic_order": "antiferromagnetic"}, "notes_on_the_results": {"notes": ["The parameters are for atoms at rest. Velocities are for the γ ray of 77.3 keV. The splitting has the sign of eQVzz, for the ground level's tabulated quadrupole moment Q of +547 mb (Stone, IAEA, INDC(NDS)-0833, 2021).", "At Au the isomer shift comes out as +4.20 mm/s.", "At Au the calculation gives a contact hyperfine field of zero.", "By Löwdin's projections in the DFT code, Au's d orbitals hold 9.58 electrons, and dxy + dx²−y² − (dxz + dyz)/2 − dz² is +0.03, with z along the axis of Vzz. These counts move charge from anions to cations, so they compare only between sites with like neighbours, and to about 0.03 electron. A positive imbalance makes Vzz more positive, but uneven p orbitals, which aren't counted, often outweigh it.", "The isomer shift is against a source in Pt, from the density at the nucleus by a straight line that is fitted to the measured shifts of 12 sites. It misses those by nearly a fifth of their range, so the shift isn't given as a value.", "The remaining notes are on the crystal's structure and ground state.", "The crystal lies 55 meV per atom above another structure of this formula, one from OQMD in space group Cmmm."]}, "run_times": {"this_property": ["r²SCAN single point with electric field gradients (12 atoms, 968 k-points, spin-polarised): 8.1 min on 4 vCPUs (Intel Xeon).", "r²SCAN single point with electric field gradients on a coarser k-mesh as a check (12 atoms, 450 k-points, spin-polarised): 3.5 min on 4 vCPUs (Intel Xeon).", "r²SCAN single point, 2 runs (12 atoms, 576 k-points, spin-polarised): 25 to 60 s each on 16 vCPUs (Intel Xeon).", "Together these used 69 vCPU-minutes."]}}